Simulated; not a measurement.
{"formula": "Cu3Si", "space_group": "Pmmn", "property": "surface energy and work function", "of": {"face": "(0 0 1)", "termination": "Cu, with Si at 0.13 Å beneath it as cut"}, "method": {"name": "r²SCAN on a slab", "program": "dft", "known_error": "In our r²SCAN tests, work functions were 0.2 eV too low on average and up to 0.7 (37 faces of 16 crystals), and five elements' mean surface energies within 21% of measurement; compounds' are untested."}, "notes": ["The surface stress is rough: in our test on one face of a metal, it went from 0.8 to 1.9 N/m with the mesh and the thickness.", "The cut breaks 38.2 Cu–Si (2.52 to 2.63 Å) and 19.1 Cu–Cu (2.51 Å) bonds per nm², for the two new faces together.", "The slab is bare and stoichiometric. A learned potential (PET-OMat) chose its cut and starting positions, from which r²SCAN relaxed it. A reconstruction may have been missed, and no other thickness was tried."], "structure": {"origin_choice": 2, "cell": {"a": 4.083, "b": 5.134, "c": 4.44}, "sites": [["Cu", "2a", 0.25, 0.25, 0.1528], ["Cu", "4e", 0.25, 0.0008, 0.666], ["Si", "2b", 0.25, 0.75, 0.1816]], "relaxed_in": "r²SCAN", "starting_structure": "a calculated one from the Alexandria database", "slab": {"atoms": 24, "thickness_A": 13.3, "surface_cell": {"a": 4.08, "b": 5.13, "gamma": 90.0}}}, "values": {"surface_energy_J_per_m2": 1.29, "work_function_eV": 4.68, "tensile_surface_stress_averaged_over_directions_N_per_m": 1.5, "outer_atoms_move_out_from_slab_middle_A": {"Cu": -0.15}}, "ground_state": {"method": "r²SCAN", "program": "dft", "energy_above_hull_meV_per_atom": 12, "magnetic_order": "none"}, "notes_on_the_results": {"notes": ["Another cut of this face gives 1.2 J/m²."]}, "run_times": {"this_property": ["The learned potential PET-OMat, first guess at the structure, which DFT may not use (8 atoms): 10 s on 4 vCPUs (AMD EPYC).", "The learned potential PET-OMat, screening and relaxations of candidate slabs, 3 runs (at most 112 atoms): from 25 s (1 face) to 2.5 min (12 faces) on 16 vCPUs (AMD EPYC), summing to 4.0 min.", "r²SCAN relaxation in a fixed cell, 6 runs (cell with vacuum): from 22 s (24 atoms, 72 k-points, 4 steps) to 2.4 min (48 atoms, 45 k-points, 6 steps) on 16 vCPUs (AMD EPYC), summing to 5.5 min.", "r²SCAN single point, 10 runs: from 9 s (8 atoms, 2,310 k-points) to 2.8 min (48 atoms, 98 k-points, cell with vacuum) on 16 vCPUs (AMD EPYC), summing to 8.0 min.", "Together these used 4.7 vCPU-hours.", "These runs were for 6 cuts of its faces together."]}}